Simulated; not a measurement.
{"formula": "Ca3Hg", "space_group": "Pnma", "property": "magnetic moments under pressure", "method": {"name": "r²SCAN, from cells of slightly less and more volume with the shape and atoms relaxed, at 0 K", "program": "dft", "known_error": "In our tests of r²SCAN on three strongly magnetic metals, the net moment's fall with pressure was within 12% of the measured one in two of them, but three times too small in YFe₂, and in 29 crystals whose d ln m/d ln V was 1 or more, another meta-GGA found no magnetic order in half, and typically differed by a factor of two in the rest."}, "notes": ["The values leave out spin–orbit coupling.", "The remaining notes are on the crystal's structure and ground state.", "r²SCAN can give a metal moments that are too large, or that the real one lacks, and can choose the wrong order."], "caution": "The crystal's structure or ground state is in some doubt; see the notes after the results.", "values": {"log_moment_slope_with_log_volume": -0.56, "hydrostatic_bulk_modulus_GPa": 24.3}, "structure": {"cell": {"a": 8.362, "b": 9.875, "c": 6.802}, "sites": [["Ca", "4c", 0.0328, 0.25, 0.1274], ["Ca", "8d", 0.1729, 0.0616, 0.6514], ["Hg", "4c", 0.3764, 0.25, 0.9473]], "relaxed_in": "r²SCAN", "starting_structure": "a calculated one from the Materials Project"}, "ground_state": {"method": "r²SCAN", "program": "dft", "energy_above_hull_meV_per_atom": 0, "magnetic_order": "ferromagnetic", "kind_of_order_is_decided_in_this_method": false}, "notes_on_the_results": {"notes": ["With 2% less and more volume (steps of 0.02 in ln V), and the shape and atoms relaxed, in the same magnetic order, the pressure changes by +0.51 and −0.47 GPa, which is a bulk modulus of 24.3 GPa. Each 1% of volume changes a by 0.07%, b by 0.46% and c by 0.47%.", "The integral of the spin density's size, which is 0.37 μB per atom, changes by +1.04% when squeezed and by −1.21% when stretched, so d ln m/d ln V is −0.56. The net moment changes by −0.013 and +0.015 μB per formula unit.", "The remaining notes are on the crystal's structure and ground state.", "The magnetic order is undecided, since no order with opposed spins was tried."]}, "run_times": {"this_property": ["r²SCAN relaxation in a fixed cell, 8 runs (16 atoms, 180 k-points, spin-polarised): from 80 s (1 step) to 2.4 min (3 steps) on 16 vCPUs (AMD EPYC), summing to 14 min."]}}